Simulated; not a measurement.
{"formula": "Sr2Ir4ZnSn3", "space_group": "P-4m2", "property": "Bader charges", "method": {"name": "r²SCAN, with Bader's analysis of the density", "program": "our DFT code", "known_error": "In our tests on over 100 crystals, our DFT code's and VASP's mean charges of an element differed by 0.01 e in the median, and by about 0.3 e at most, in perchlorates, where our DFT code's match a calculation with all the electrons."}, "notes": ["Sites are numbered by element in the order of the structure's list, and are given only where an element's atoms differ by 0.05 e or more.", "A Bader charge is not an oxidation state: in a salt it's usually smaller, and in an alloy it also counts how the atoms share the space.", "Our own script averages the atoms' charges, and gives any maximum of the density on a bond between two like atoms of a non-metal or metalloid to those atoms.", "Electrons between the atoms, as in an electride, count as an atom's unless the density has a maximum there.", "The values leave out spin–orbit coupling."], "values": {"mean_charges_e": {"Sr": 1.43, "Ir": -1.19, "Zn": 0.36, "Sn": 0.52}, "charges_of_unlike_sites_e": {"Ir1": -0.99, "Ir2": -0.98, "Ir3": -1.4}, "mean_basin_volumes_Å3": {"Sr": 18.2, "Ir": 26.0, "Zn": 14.6, "Sn": 19.7}}, "structure": {"cell": {"a": 4.43, "c": 10.913}, "sites": [["Sr", "2g", 0, 0.5, 0.2518], ["Ir", "1a", 0, 0, 0], ["Ir", "1b", 0.5, 0.5, 0], ["Ir", "2g", 0, 0.5, 0.6281], ["Zn", "1c", 0.5, 0.5, 0.5], ["Sn", "1d", 0, 0, 0.5], ["Sn", "2g", 0, 0.5, 0.8698]], "relaxed_in": "r²SCAN", "starting_structure": "a calculated one from the Alexandria database"}, "ground_state": {"method": "r²SCAN", "program": "our DFT code", "energy_above_hull_meV_per_atom": 15, "magnetic_order": "none"}, "run_times": {"this_property": ["Our DFT code, r²SCAN single point with Bader charges (10 atoms, 384 k-points): 47 s on 4 vCPUs (AMD EPYC)."]}}